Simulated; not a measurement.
{"title": "Diffusion of Al through hexagonal MoC, by Mo vacancies", "series": ["Al in conducting carbides, on a metal's site", "Guests in hexagonal MoC, on the Mo site"], "method": "Plane-wave PAW DFT in our DFT code, in a neutral periodic cell of the ideal crystal, of fixed size, at 0 K, with no zero-point energy or spin–orbit coupling. The learned potential PET-OMat-S 1.0 proposed starting structures, and gives none of the values. r²SCAN relaxed them with quicker settings: a 2×2×2 k-mesh, a smearing of 0.2 eV, coarser grids, larger cores for a host's late metals, and plane waves that fade out around 390 eV. r²SCAN's energies are single points at those structures, on a 6×6×6 mesh (interpolated from a coarser one) with that cutoff at 450 eV and a search for lower electronic and magnetic states, and are extrapolated from a smearing of 0.1 eV to none. PBEsol, RPBE and optB86b-vdW gave single points on the coarse mesh, with spin only where r²SCAN has moments and with those structures stretched to each one's own lattice, and take r²SCAN's correction for the mesh. HSE06 did likewise at r²SCAN's lattice, for r²SCAN's lowest form and highest saddle alone, though a hybrid on so coarse a mesh is unreliable in a conductor.", "search": "The potential found 25 forms and tried 91 paths between them. r²SCAN then made 16 relaxations, screened the saddles that could matter by single points, and made 5 climbing-image elastic bands, from bent starts. No saddle's vibrations were calculated. The search allows one vacancy, within 5.1 Å of the guest, and at most one host atom on a wrong site, so it leaves out clusters of vacancies. This is diffusion through the perfect lattice, while in a real film grain boundaries are often much faster.", "definitions": "The migration barrier is the highest saddle of the lowest path found on which the guest can travel without end, over the defect's lowest form. The pair has to travel as a whole, so the vacancy must also get round the guest, or leave it and come back. A binding energy is positive where the two attract. The activation energies are the highest saddle over the lone guest on its site, with and without the cost of making the vacancy, and hold at low temperature while few guests are paired. But where a vacancy costs less than the binding energy, most guests on these sites are paired in equilibrium, so the one with equilibrium vacancies counts from the pair, and equals the migration barrier. Clusters aren't allowed for. A guest that prefers another sort of site has to pay that difference too. A removed host atom goes to a reservoir at either of two limits. Each is where the host meets that pure element (body-centred cubic Mo; diamond) or, if that comes first, where the other element's vacancies cost nothing. Each method has its own limits, which are named as in r²SCAN. These are outer bounds, which ignore antisites, the host's other compounds and any that the guest would form. A relaxation volume is by how much the defect would swell the crystal at a fixed shape (which the bulk modulus also assumes), and directions are on the conventional cell's three axes.", "known_errors": "Against measurements, the main method's activation energies with equilibrium vacancies, taken at a pure element's chemical potential or midway between the two and not at these records' narrower limits, were 51% off on average (2.25 eV, and at worst 101% too high, for Mo in MoSi₂) for 10 cases in TiC, ZrC, NbC, NiAl, MoSi₂, TiSi₂, CoSi₂ and TiN, and 9 were too high. That misses our mark for the values. The other functionals erred alike. The cell's size and the search's limits explain a part. The rest, which wasn't tested, is probably that real samples are off stoichiometry, and diffuse by clusters of defects or along boundaries. So diffusion in a real film may be many decades faster. The barrier wasn't checked apart from the other terms. In tests, a final mesh 1.6 times as dense moved 9 barriers by 0.01 eV on average (0.4% of their size, and 0.03 eV at most), and 21 vacancies' formation energies by 0.03 eV on average (1.4% of their size, and 0.13 eV at most). Cells of twice the size moved 14 barriers by 0.09 eV on average (3.0% of their size, and 0.39 eV at most), and 12 vacancies' formation energies by 0.07 eV on average (2.3% of their size, and 0.29 eV at most). VASP in our DFT code's place moved 7 barriers by 0.01 eV on average (0.3% of their size, and 0.02 eV at most), and 4 vacancies' formation energies by 0.01 eV on average (0.3% of their size, and 0.02 eV at most). The search can miss a lower path or form. Of 53 routes that a test searched again, twice as hard and with other potentials, 4 ended with a saddle or a resting form over 0.1 eV lower, and 2 with one that much higher, by up to 23% of the barrier. Binding energies are less sure in proportion. The denser mesh moved 7 of them by 0.03 eV on average (9% of their size, and 0.06 eV at most), and the larger cells moved 10 by 0.04 eV (10%, and 0.14 eV at most).", "host": {"name": "hexagonal MoC", "structure": "WC type", "space_group": "P-6m2 (187)", "r²SCAN lattice constants, Å": [2.912, 2.912, 2.817], "r²SCAN bulk modulus, GPa": 365, "supercell": "128 sites, at least 11.27 Å from their images", "formation energy, eV per atom": {"r²SCAN": -0.21, "PBEsol": -0.23, "RPBE": -0.18, "optB86b-vdW": -0.23}, "r²SCAN mean Bader charges, e": {"Mo": 1.34, "C": -1.34}, "r²SCAN chemical potentials, in eV from the pure elements'": {"Mo-rich": {"Mo": 0.0, "C": -0.43}, "C-rich": {"Mo": -0.43, "C": 0.0}}}, "values": {"migration barrier, eV": {"r²SCAN": 2.54, "PBEsol": 2.78, "RPBE": 2.52, "optB86b-vdW": 2.68, "HSE06": 2.44}, "vacancy's formation energy, eV": {"against pure Mo": {"r²SCAN": 5.99, "PBEsol": 6.28, "RPBE": 5.59, "optB86b-vdW": 6.09}, "Mo-rich": {"r²SCAN": 5.99, "PBEsol": 6.28, "RPBE": 5.59, "optB86b-vdW": 6.09}, "C-rich": {"r²SCAN": 5.56, "PBEsol": 5.83, "RPBE": 5.22, "optB86b-vdW": 5.64}}, "activation energy with equilibrium vacancies, eV": {"Mo-rich": {"r²SCAN": 8.04, "PBEsol": 8.64, "RPBE": 7.69, "optB86b-vdW": 8.34}, "C-rich": {"r²SCAN": 7.62, "PBEsol": 8.19, "RPBE": 7.32, "optB86b-vdW": 7.89}}, "binding energy of the lowest pair, eV": {"r²SCAN": 0.49, "PBEsol": 0.42, "RPBE": 0.42, "optB86b-vdW": 0.43}, "activation energy at a fixed concentration of vacancies, eV": {"r²SCAN": 2.05, "PBEsol": 2.36, "RPBE": 2.1, "optB86b-vdW": 2.25}, "r²SCAN binding energy of a pair 5.04 Å apart, partly with the quicker settings, eV": 0.09, "the path's highest hop that moves the guest": {"in which": "the guest moves 2.89 Å", "its top over the lowest pair, eV": {"r²SCAN": 0.98, "PBEsol": 1.06, "RPBE": 0.97, "optB86b-vdW": 0.99}}, "directions": "That barrier is for travel within the (0 0 1) plane or any equivalent. A vacancy that goes further than 5.1 Å from the guest wasn't tried, and might open more directions at that barrier.", "migration barrier in all three dimensions (an upper bound), eV": {"r²SCAN": 3.43, "PBEsol": 3.51, "RPBE": 3.27, "optB86b-vdW": 3.43}, "agreement": "r²SCAN, PBEsol, RPBE and optB86b-vdW put the migration barrier from 2.52 to 2.78 eV, a spread of 10% of r²SCAN's value."}, "rates": {"about": "Each is log₁₀ of a rate in s⁻¹, as ν exp(−E/kT) with that functional's energy. ν is 4.1 THz, the frequency in a sine-shaped well of the limiting hop's r²SCAN height, length and mass. That leaves out the entropy and the number of equivalent hops, which can add two or more decades, and an error of 0.1 eV is 0.75 decades at 400 °C.", "one pair's passages over the highest saddle": {"100 °C": {"r²SCAN": -21.7, "PBEsol": -24.9, "RPBE": -21.4, "optB86b-vdW": -23.6}, "400 °C": {"r²SCAN": -6.4, "PBEsol": -8.2, "RPBE": -6.2, "optB86b-vdW": -7.5}, "800 °C": {"r²SCAN": 0.7, "PBEsol": -0.4, "RPBE": 0.8, "optB86b-vdW": 0.0}}}, "the lowest form, in r²SCAN": {"form": "The guest is on a site of Mo, 0.09 Å from its centre. Empty site: Mo (2.9 Å from the guest).", "guest's nearest atoms' distances, Å": {"C": [2.19, 2.19, 2.23, 2.23, 2.31, 2.31], "Mo": [2.77, 2.78, 2.78]}, "guest's Bader charge, e": 2.37, "guest's Bader volume, Å³": 4.2, "guest's moment, μB": 0.0, "relaxation volume, Å³": -2.4, "atoms around the guest (x y z from it, Å)": "C 1.41 -0.79 -1.48; C 1.41 -0.79 1.48; C -0.08 1.70 -1.44; C -0.08 1.70 1.44; C -1.57 -0.91 1.42; C -1.57 -0.91 -1.42; Mo 2.77 -0.06 0.00; Mo -0.08 -0.04 -2.77; Mo -0.08 -0.04 2.77; Mo 1.39 2.50 0.00; Mo -1.53 2.50 0.00; Mo -1.52 -2.58 0.00; Mo -3.00 -0.03 0.00"}, "the highest saddle, in r²SCAN": {"on a hop in which": "an atom of Mo moves 2.8 Å", "that atom's nearest atoms' distances, Å": {"C": [1.92, 1.92, 2.49, 2.49, 2.49, 2.49], "Mo": [2.48]}, "guest's nearest atoms' distances, Å": {"C": [2.19, 2.19, 2.19, 2.19, 2.31, 2.31], "Mo": [2.8, 2.8, 2.8, 2.8]}, "guest's Bader charge, e": 2.38, "guest's Bader volume, Å³": 4.2, "guest's moment, μB": 0.0, "relaxation volume, Å³": 0.3, "atoms around the guest (x y z from it, Å)": "C -1.36 -0.95 -1.43; C -1.36 -0.95 1.43; C 0.14 1.65 -1.43; C 0.14 1.65 1.43; C 1.51 -0.87 -1.51; C 1.51 -0.87 1.51; Mo -1.33 2.47 0.00; Mo 0.12 -0.07 -2.80; Mo 0.12 -0.07 2.80; Mo -2.80 -0.08 0.00; Mo 2.54 -1.46 0.00; Mo -1.30 -2.63 0.00; Mo 1.63 2.44 0.00; C -2.77 1.60 -1.40; C -2.77 1.60 1.40"}, "path": {"about": "Energies here are r²SCAN's with the quicker settings, over form A, which is the lowest with the final ones. These hops can be repeated without end, and each round advances the guest by 2.52 Å along [1 -1 0] on average.", "forms": {"A": {"energy, eV": 0.0, "form": "The guest is on a site of Mo, 0.09 Å from its centre. Empty site: Mo (2.9 Å from the guest)."}, "B": {"energy, eV": 2.42, "form": "The guest is on a site of Mo, 0.42 Å from its centre. Empty or shared sites: Mo (3.2 Å from the guest), Mo (3.3 Å from the guest). An atom of Mo (2.5 Å from the guest) lies off the sites, 1.94 Å from an atom of C."}}, "hops": [{"from": "A", "to": "B", "in which": "an atom of Mo moves 1.45 Å", "top, eV": 2.54}, {"from": "B", "to": "A", "in which": "an atom of Mo moves 1.45 Å", "top, eV": 2.54}, {"from": "A", "to": "A", "in which": "an atom of Mo moves 2.8 Å", "top, eV": 2.57}, {"from": "A", "to": "A", "in which": "the guest moves 2.89 Å", "top, eV": 0.96}]}, "run_times": ["r²SCAN relaxation of the perfect supercell, in our DFT code (128 atoms): 54 s on 16 vCPUs (AMD EPYC).", "r²SCAN single points at the full cutoff, on the fine mesh with a search for lower electronic states, and on the coarse mesh, in our DFT code, 8 runs (127 to 128 atoms): 450 to 1,185 s each on 16 vCPUs (AMD EPYC, Intel Xeon).", "single points in PBEsol, RPBE, optB86b-vdW, in our DFT code, 4 runs (127 to 128 atoms): 96 to 707 s each on 8 vCPUs (AMD EPYC).", "relaxations of a reference crystal or molecule in each functional, in our DFT code, 8 runs (1 to 8 atoms): 5 to 15 s each on 8 vCPUs (AMD EPYC).", "a search for forms and paths with the learned potential PET-OMat-S 1.0, which only proposes structures (127 atoms): 1,670 s on 8 vCPUs (AMD EPYC).", "a stretch of the search for the lowest path, which is many r²SCAN relaxations and elastic bands, in our DFT code, 2 runs (127 atoms): 93 to 2,840 s each on 16 vCPUs (AMD EPYC).", "single points in HSE06, in our DFT code (127 atoms): 42 s on one H200.", "a search for single sites' forms with the learned potential PET-OMat-S 1.0, which only proposes structures, 2 runs (127 to 128 atoms): 111 to 419 s each on 4 vCPUs (AMD EPYC).", "r²SCAN relaxations of one site, in our DFT code, 2 runs (127 to 128 atoms): 112 to 503 s each on 8 vCPUs (AMD EPYC)."]}